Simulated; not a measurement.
{"formula": "Sc2RuGa", "space_group": "P4/mmm", "property": "electric field gradients and quadrupole couplings", "method": {"name": "r²SCAN", "program": "dft", "known_error": "In our tests on 74 crystals, 83 quadrupole couplings of various elements lay typically 10% from the measured ones, and within 25% four times in five, though small ones can be far off."}, "notes": ["The gradients are for atoms at rest. Vzz is the tensor's principal value of largest size. A coupling is the size of eQVzz/h, for the isotope's tabulated quadrupole moment Q (Stone, IAEA, INDC(NDS)-0833, 2021)."], "caution": "Some of these results are doubtful; see the notes after them.", "structure": {"cell": {"a": 4.559, "c": 3.335}, "sites": [["Sc", "2e", 0, 0.5, 0.5], ["Ru", "1a", 0, 0, 0], ["Ga", "1c", 0.5, 0.5, 0]], "relaxed_in": "r²SCAN", "starting_structure": "a calculated one from the Open Quantum Materials Database"}, "values": {"sites": {"Sc": {"Vzz_1e21_V_per_m2": 2.22, "asymmetry": 0.81, "isotope": "45Sc", "quadrupole_coupling_size_MHz": 11.8, "highest_NQR_line_MHz": 2.35}, "Ru": {"Vzz_1e21_V_per_m2": -3.8, "asymmetry": 0.0, "isotope": "101Ru", "quadrupole_coupling_size_MHz": 42.2, "highest_NQR_line_MHz": 12.7}, "Ga": {"Vzz_1e21_V_per_m2": 0.34, "asymmetry": 0.0, "Vzz_axis": "along c", "isotope": "69Ga", "quadrupole_coupling_size_MHz": 1.4, "highest_NQR_line_MHz": 0.701}}}, "ground_state": {"method": "r²SCAN", "program": "dft", "energy_above_hull_meV_per_atom": 47, "magnetic_order": "none"}, "notes_on_the_results": {"notes": ["By Löwdin's projections, Ga's p orbital along the axis of Vzz holds 0.84 electrons, and the two across it 0.94 each on average. These counts move charge from anions to cations, so they compare only between sites with like neighbours, and to about 0.03 electron. In our tests an imbalance of under 0.2 electron followed the gradient poorly.", "At Sc and Ru, a coarser mesh of k-points may change the gradient by up to a quarter, or by 0.04 × 10²¹ V/m² where it is small.", "Where the asymmetry is near 1, Vzz's sign and axis say little.", "The remaining notes are on the crystal's structure and ground state.", "The crystal lies 47 meV per atom above another structure of this formula, one built by analogy with a form of Sc₂RuIn, in space group P4/mmm too but with its atoms arranged differently."]}, "run_times": {"this_property": ["r²SCAN single point with electric field gradients (4 atoms, 14,256 k-points): 15 s on 16 vCPUs (Intel Xeon).", "r²SCAN single point with electric field gradients (4 atoms, 5,508 k-points): 38 s on 4 vCPUs (Intel Xeon).", "r²SCAN single point (4 atoms, 3,146 k-points): 13 s on 4 vCPUs (AMD EPYC).", "Together these used 7.4 vCPU-minutes."]}}